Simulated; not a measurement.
{"formula": "AcAuZn", "space_group": "P6_3/mmc", "property": "electric field gradients and quadrupole couplings", "method": {"name": "r²SCAN", "program": "dft", "known_error": "These runs use's own PAW data, which differ from the ground state's."}, "notes": ["The gradients are for atoms at rest. Vzz is the tensor's principal value of largest size. A coupling is the size of eQVzz/h, for the isotope's tabulated quadrupole moment Q (Stone, IAEA, INDC(NDS)-0833, 2021).", "Spin–orbit coupling is left out, which can move the gradients at and beside Au. In our tests it moved some heavy elements' by next to nothing, and Bi's in Bi₂Se₃ by over half.", "We haven't compared a gradient at Ac with measurement, so the known error doesn't cover it."], "caution": "Some of these results are doubtful; see the notes after them.", "structure": {"cell": {"a": 4.655, "c": 8.136}, "sites": [["Ac", "2a", 0, 0, 0], ["Au", "2c", "1/3", "2/3", 0.25], ["Zn", "2d", "1/3", "2/3", 0.75]], "relaxed_in": "r²SCAN", "starting_structure": "a guess, made by putting other elements into another crystal's structure, and relaxing or resizing it with learned potentials"}, "values": {"sites": {"Ac": {"Vzz_1e21_V_per_m2": -2.34, "asymmetry": 0.0}, "Au": {"Vzz_1e21_V_per_m2": 36.4, "asymmetry": 0.0, "Vzz_axis": "along c", "isotope": "197Au", "quadrupole_coupling_size_MHz": 482, "highest_NQR_line_MHz": 241}, "Zn": {"Vzz_1e21_V_per_m2": 9.93, "asymmetry": 0.0, "isotope": "67Zn", "quadrupole_coupling_size_MHz": 29.3, "highest_NQR_line_MHz": 8.79}}}, "ground_state": {"method": "r²SCAN", "program": "dft", "energy_above_hull_meV_per_atom": 0, "magnetic_order": "none"}, "notes_on_the_results": {"notes": ["By Löwdin's projections in the DFT code, Au's d orbitals hold 9.60 electrons, and dxy + dx²−y² − (dxz + dyz)/2 − dz² is −0.01, with z along the axis of Vzz. These counts move charge from anions to cations, so they compare only between sites with like neighbours, and to about 0.03 electron. A positive imbalance makes Vzz more positive, but uneven p orbitals, which aren't counted, often outweigh it.", "The gradient at Au is less sure than the known error says. Those of linear gold(I) were 11 to 38% too small, and those of square-planar gold(III) up to 1.9 mm/s off, most of all where the measured one is near zero.", "At Ac and Zn, a coarser mesh of k-points may change the gradient by up to a quarter, or by 0.04 × 10²¹ V/m² where it is small."]}, "run_times": {"this_property": ["r²SCAN single point with electric field gradients (6 atoms, 3,000 k-points): 86 s on 4 vCPUs (Intel Xeon).", "r²SCAN single point with electric field gradients on a coarser k-mesh as a check (6 atoms, 1,568 k-points): 31 s on 4 vCPUs (Intel Xeon).", "r²SCAN single point (6 atoms, 726 k-points): 28 s on 4 vCPUs (Intel Xeon).", "Together these used 9.7 vCPU-minutes."]}}